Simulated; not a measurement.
{"formula": "ScZr3Zn8", "space_group": "R3m", "property": "magnetic moments under pressure", "method": {"name": "r²SCAN, from cells of slightly less and more volume with the shape and atoms relaxed, at 0 K", "program": "dft", "known_error": "In our tests of r²SCAN on three strongly magnetic metals, the net moment's fall with pressure was within 12% of the measured one in two of them, but three times too small in YFe₂, and in 29 crystals whose d ln m/d ln V was 1 or more, another meta-GGA found no magnetic order in half, and typically differed by a factor of two in the rest."}, "notes": ["The remaining notes are on the crystal's structure and ground state.", "r²SCAN can give a metal moments that are too large, or that the real one lacks, and can choose the wrong order."], "values": {"log_moment_slope_with_log_volume": 0.37, "hydrostatic_bulk_modulus_GPa": 107}, "structure": {"cell": {"a": 5.199, "c": 25.488}, "sites": [["Sc", "3a", 0, 0, 0], ["Zr", "3a", 0, 0, 0.1257], ["Zr", "3a", 0, 0, 0.4991], ["Zr", "3a", 0, 0, 0.6237], ["Zn", "3a", 0, 0, 0.312], ["Zn", "3a", 0, 0, 0.812], ["Zn", "9b", 0.167, 0.833, 0.3952], ["Zn", "9b", 0.1667, 0.8333, 0.8957]], "relaxed_in": "r²SCAN", "starting_structure": "a calculated one from the Alexandria database"}, "ground_state": {"method": "r²SCAN", "program": "dft", "energy_above_hull_meV_per_atom": 15, "magnetic_order": "ferromagnetic"}, "notes_on_the_results": {"notes": ["With 2% less and more volume (steps of 0.02 in ln V), and the shape and atoms relaxed, in the same magnetic order, the pressure changes by +2.23 and −2.05 GPa, which is a bulk modulus of 107 GPa. Each 1% of volume changes a by 0.33% and c by 0.33%.", "The integral of the spin density's size, which is 0.37 μB per atom, changes by −0.72% when squeezed and by +0.74% when stretched, so d ln m/d ln V is 0.37. The net moment changes by −0.020 and +0.020 μB per formula unit."]}, "run_times": {"this_property": ["r²SCAN relaxation in a fixed cell, 5 runs (12 atoms, 500 k-points, spin-polarised): from 27 s (3 steps) to 59 s (2 steps) on 16 vCPUs, summing to 3.3 min."]}}